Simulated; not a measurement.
{"formula": "Sr2Au3Sn", "space_group": "Imm2", "property": "optical response and colour of a metal", "method": {"name": "r²SCAN", "program": "dft", "known_error": "In our tests on 21 metals, its reflectance near 633 nm missed the measured one by 4 percentage points in the median, but by 19 to 28 in copper, TiN and AuAl₂, and in an earlier test by 38 in VN."}, "notes": ["The spectrum is that of independent particles, without local fields or spin–orbit coupling. The free electrons' damping isn't calculated, but taken as 0.1 eV. The transitions between bands are smeared by 0.1 eV, and their lifetimes, which would smooth peaks and dips, are left out.", "A reflectance is a flat surface's at normal incidence, and the colour is that of its mirror reflection in daylight. They and ε are means over polarisations. The film is free-standing and has that mean ε, and the sunlight is AM1.5G. The sphere is far smaller than the wavelength, and a value for a range is a mean over photon energy. The dip is the lowest clear local minimum from 390 to 750 nm, and its place is only rough.", "r²SCAN puts the filled d bands of Au too high, so any transitions from them begin too low, in a true metal by some tenths of an eV.", "The lowest plasmon is taken as the first energy at which ε₁ rises through zero with an ε₂ under 2, or under 5 if that zero is sharp. The strongest peak of energy loss can lie far higher. Over 8 eV ε₁ often grazes zero, so the plasmon can be many eV wide, and another zero could have counted. Its energy hasn't been tested against measurement."], "values": {"unscreened_plasma_energy_of_free_electrons_eV": 4.03, "least_unscreened_plasma_energy_over_polarisations_eV": 3.61, "polarisation_of_plasmon_and_onset": "along b", "lowest_plasmon_eV": 9.95, "interband_onset_eV": null, "reflectance_percent": {"450 nm": 48, "550 nm": 49, "633 nm": 49, "650 nm": 51}, "permittivity_at_633_nm": {"ε1": -4.3, "ε2": 9.6}, "dip_in_reflectance": {"wavelength_nm": 600, "reflectance_percent": 47}, "interband_ε2": {"0.5 eV": 60, "0.75 eV": 43, "1 eV": 26, "1.25 eV": 21, "1.5 eV": 14, "2 eV": 9.5, "3 eV": 4.8, "5 eV": 5.5}, "plasmonic_quality_−ε1/ε2_at_633_nm": 0.45, "colour_CIELAB": {"L*": 76, "a*": -2, "b*": 1, "C*": 3}, "sunlight_absorbed_by_an_opaque_piece_percent": 40, "daylight_through_a_10_nm_film_percent": 42, "width_of_hyperbolic_range_eV": 0.0, "absorption_of_a_small_sphere_in_water_um2_per_um3": {"400 to 700 nm": 33, "700 to 1350 nm": 9.1}, "mean_interband_ε2_from_800_to_2500_nm": 30}, "structure": {"cell": {"a": 4.452, "b": 4.45, "c": 16.838}, "sites": [["Sr", "2a", 0, 0, 0], ["Sr", "2b", 0, 0.5, 0.2679], ["Au", "2a", 0, 0, 0.4257], ["Au", "2a", 0, 0, 0.5865], ["Au", "2b", 0, 0.5, 0.8325], ["Sn", "2b", 0, 0.5, 0.6706]], "relaxed_in": "r²SCAN", "starting_structure": "a calculated one from the Alexandria database"}, "ground_state": {"method": "r²SCAN", "program": "dft", "energy_above_hull_meV_per_atom": 85, "magnetic_order": "none"}, "notes_on_the_results": {"notes": ["The free electrons' plasma energy is 4.03 eV (4.1 along a, 4.3 along b and 3.6 along c). The plasmon is given for light polarised along b, where the crystal conducts best. That polarisation's ε₁ first rises through zero at 2.93 eV, but with an ε₂ of 4.7 that is too damped to count as a plasmon. With such a loss a zero counts only if its width is under a fifth of its energy, and this one's width is 1.86 eV. The lowest zero that is sharp, or has little loss, is the plasmon at 9.95 eV. By axis, the lowest plasmons are: none under 8 eV (a zero at 2.04 eV is too damped) along a, none under 8 eV (a zero at 2.93 eV is too damped) along b and 3.34 eV (a zero at 0.65 eV is too damped) along c.", "Up to 8 eV, the mean ε₂ of the transitions between bands has a local peak of 6.1 at 4.4 eV. For light polarised along b, the ε₂ of the transitions between bands is already over 1 at 0.3 eV, the lowest energy that is looked at, so no onset is given. A clear window, in which it stays under 1 just above the plasmon, is looked for only where the plasmon lies under 5 eV.", "At 633 nm, by axis, ε is −0.97 + 5.5i along a, −2.1 + 8.5i along b and −9.9 + 15i along c. Depending on the polarisation, it reflects 37% along a, 45% along b and 65% along c, a contrast of 28 points.", "Between 0.5 and 5 eV, a small sphere of it in water absorbs with its most prominent peak at 3.12 eV, where its cross-section for each volume is 66 μm² per μm³ and ε is −2.9 + 2.8i for the polarisation that absorbs most. The sphere's plasmon needs ε₁ near −3.5 and a small ε₂.", "From 4.33 eV to 5.82 eV, ε₁ is negative for one polarisation and positive for another, and that is the widest of several such stretches. But to count as hyperbolic it has to be larger in size than ε₂ in both, and no such range is 0.05 eV wide. Within that stretch it comes nearest at 4.64 eV, where ε is 1.4 + 4.6i along a, 2.6 + 4.8i along b and −3.3 + 5.4i along c.", "The remaining notes are on the crystal's structure and ground state.", "Another structure of this formula, one from Alexandria in space group Pmm2, lies 50 meV per atom below the crystal."]}, "run_times": {"this_property": ["r²SCAN single point with independent-particle optics (6 atoms, 392 k-points, 196-point k-mesh for the optics, 103 bands, k·p interpolation between the k-points): 1.9 min on 4 vCPUs (Intel Xeon)."]}}